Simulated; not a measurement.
{"formula": "W3CrB4", "space_group": "Amm2", "property": "magnetic moments under pressure", "method": {"name": "r²SCAN, from cells of slightly less and more volume with the shape and atoms relaxed, at 0 K", "program": "dft", "known_error": "In our tests of r²SCAN on three strongly magnetic metals, the net moment's fall with pressure was within 12% of the measured one in two of them, but three times too small in YFe₂, and in 29 crystals whose d ln m/d ln V was 1 or more, another meta-GGA found no magnetic order in half, and typically differed by a factor of two in the rest."}, "notes": ["The values leave out spin–orbit coupling.", "The remaining notes are on the crystal's structure and ground state.", "r²SCAN can give a metal moments that are too large, or that the real one lacks, and can choose the wrong order."], "structure": {"cell": {"a": 6.083, "b": 3.158, "c": 8.319}, "sites": [["W", "2a", 0, 0, 0], ["W", "4c", 0.2545, 0, 0.2899], ["Cr", "2b", 0.5, 0, 0.0035], ["B", "2a", 0, 0, 0.7069], ["B", "2b", 0.5, 0, 0.7016], ["B", "4c", 0.2582, 0, 0.5787]], "relaxed_in": "r²SCAN", "starting_structure": "a calculated one, made by putting other elements into a structure from the Materials Project or the Crystallography Open Database and relaxing it with the learned potential PET-OMat"}, "values": {"log_moment_slope_with_log_volume": 2.63, "hydrostatic_bulk_modulus_GPa": 320}, "ground_state": {"method": "r²SCAN", "program": "dft", "energy_above_hull_meV_per_atom": 0, "magnetic_order": "ferromagnetic"}, "notes_on_the_results": {"notes": ["With 2% less and more volume (steps of 0.02 in ln V), and the shape and atoms relaxed, in the same magnetic order, the pressure changes by +6.67 and −6.13 GPa, which is a bulk modulus of 320 GPa. Each 1% of volume changes a by 0.33%, b by 0.34% and c by 0.33%.", "The integral of the spin density's size, which is 0.32 μB per atom, changes by −5.37% when squeezed and by +5.14% when stretched, so d ln m/d ln V is 2.63. The net moment changes by −0.095 and +0.087 μB per formula unit."]}, "run_times": {"this_property": ["r²SCAN relaxation in a fixed cell, 6 runs (8 atoms, 1,024 k-points, spin-polarised): from 23 s to 42 s (both of those: 4 steps) on 16 vCPUs (AMD EPYC), summing to 2.8 min."]}}